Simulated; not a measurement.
{"formula": "CaSiO3", "space_group": "P-1", "property": "dielectric response", "method": {"name": "r²SCAN perturbation theory, at 0 K", "program": "dft", "known_error": "In our tests against measurements, in r²SCAN, electronic permittivities of main-group and closed-shell compounds were typically 4% too high (65 crystals), and static ones under 20 were 4% off (85, mostly measured at room temperature)."}, "notes": ["The indices and the reflectance, at normal incidence, hold well below the gap and above the vibrations, and the polarisability is by Clausius and Mossotti's relation. A single permittivity is a mean over directions, and the single index and the reflectance follow from the mean electronic permittivity. The principal indices are listed lowest first, and the birefringence is their spread.", "Tensors have x along a and y in the plane of a and b, and a Born tensor is that of the atom at its site's listed position, with a row for each direction of the field. An element's sites are numbered in the structure's order.", "The listed frequencies are harmonic, at Γ and transverse, with each degenerate set given once. Stability away from Γ wasn't calculated.", "The remaining notes are on the crystal's structure and ground state.", "The gap in r²SCAN is typically 20 to 30% too narrow, by our tests."], "structure": {"cell": {"a": 7.075, "b": 7.319, "c": 7.926, "alpha": 103.42, "beta": 95.33, "gamma": 90.06}, "sites": [["Ca", "2i", 0.029, 0.2509, 0.0054], ["Ca", "2i", 0.2601, 0.9235, 0.6994], ["Ca", "2i", 0.2633, 0.4295, 0.7041], ["Si", "2i", 0.2302, 0.5461, 0.3152], ["Si", "2i", 0.2307, 0.112, 0.315], ["Si", "2i", 0.4434, 0.7764, 0.1032], ["O", "2i", 0.0346, 0.5634, 0.1983], ["O", "2i", 0.0357, 0.036, 0.1963], ["O", "2i", 0.2346, 0.1269, 0.5184], ["O", "2i", 0.2358, 0.6326, 0.5199], ["O", "2i", 0.2724, 0.3207, 0.2798], ["O", "2i", 0.2998, 0.7312, 0.9289], ["O", "2i", 0.3299, 0.2265, 0.902], ["O", "2i", 0.4063, 0.6292, 0.2296], ["O", "2i", 0.4074, 0.9877, 0.2276]], "relaxed_in": "r²SCAN", "starting_structure": "a measured one from the Crystallography Open Database"}, "values": {"static_permittivity": 7.01, "electronic_permittivity": 2.71, "ionic_permittivity": 4.3, "refractive_index": 1.65, "principal_refractive_indices": [1.636, 1.649, 1.651], "birefringence": 0.015, "reflectance_below_the_gap": 0.059, "electronic_polarisability_Å3_per_formula_unit": 5.73, "static_permittivity_tensor": [[6.86, 0, -0.08], [0, 7.29, 0.05], [-0.08, 0.05, 6.88]], "electronic_permittivity_tensor": [[2.69, 0, 0.02], [0, 2.72, 0], [0.02, 0, 2.71]], "born_charges_e": [{"site": "Ca1", "mean": 2.36, "tensor": [[2.38, 0, 0.01], [0, 2.37, 0], [0.02, 0, 2.34]]}, {"site": "Ca2", "mean": 2.37, "tensor": [[2.29, 0.12, 0.03], [0.11, 2.51, 0.03], [0.01, -0.05, 2.31]]}, {"site": "Ca3", "mean": 2.35, "tensor": [[2.29, -0.13, 0.04], [-0.12, 2.42, -0.02], [0.01, 0.06, 2.35]]}, {"site": "Si1", "mean": 3.14, "tensor": [[2.95, 0.18, 0.04], [0.14, 3.21, -0.03], [-0.04, -0.06, 3.24]]}, {"site": "Si2", "mean": 3.12, "tensor": [[2.93, -0.18, 0.05], [-0.15, 3.2, 0.03], [-0.04, 0.06, 3.22]]}, {"site": "Si3", "mean": 3.09, "tensor": [[3.22, -0.01, 0.04], [0, 3.06, 0], [0.29, 0, 3.01]]}, {"site": "O1", "mean": -1.84, "tensor": [[-2.09, 0.11, -0.32], [0.17, -1.66, 0.16], [-0.25, 0.11, -1.78]]}, {"site": "O2", "mean": -1.85, "tensor": [[-2.07, -0.12, -0.34], [-0.17, -1.67, -0.16], [-0.26, -0.11, -1.8]]}, {"site": "O3", "mean": -1.77, "tensor": [[-1.19, 0.02, -0.01], [0.01, -1.74, 0.16], [0, 0.15, -2.38]]}, {"site": "O4", "mean": -1.82, "tensor": [[-1.23, -0.01, 0.02], [-0.01, -1.81, -0.16], [0.03, -0.16, -2.43]]}, {"site": "O5", "mean": -1.85, "tensor": [[-1.16, 0.01, -0.06], [0, -2.99, 0], [-0.09, 0, -1.4]]}, {"site": "O6", "mean": -1.79, "tensor": [[-1.78, 0, -0.28], [0, -1.51, -0.02], [-0.41, -0.03, -2.06]]}, {"site": "O7", "mean": -1.83, "tensor": [[-2.43, 0.01, 0.03], [0, -1.58, 0.01], [0.09, 0.01, -1.49]]}, {"site": "O8", "mean": -1.85, "tensor": [[-2.06, -0.48, 0.39], [-0.56, -1.9, 0.69], [0.32, 0.56, -1.57]]}, {"site": "O9", "mean": -1.84, "tensor": [[-2.05, 0.48, 0.39], [0.56, -1.9, -0.69], [0.32, -0.55, -1.56]]}], "infrared_active_frequencies_cm-1": [108, 135, 145, 155, 166, 182, 209, 212, 224, 237, 250, 266, 274, 277, 289, 300, 303, 327, 330, 342, 390, 391, 405, 441, 448, 456, 470, 502, 507, 556, 637, 682, 688, 892, 901, 935, 954, 1007, 1012, 1025, 1067, 1070], "permittivity_that_each_adds": [0.03, 0.18, 0.34, 0.04, 0.03, 0.12, 0.08, 0.06, 0.34, 0.37, 0.21, 0.11, 0.08, 0.19, 0.29, 0.09, 0.24, 0.01, 0.01, 0.0, 0.06, 0.03, 0.05, 0.15, 0.25, 0.19, 0.09, 0.02, 0.02, 0.03, 0.04, 0.01, 0.0, 0.1, 0.04, 0.1, 0.1, 0.07, 0.02, 0.04, 0.03, 0.04], "other_optical_frequencies_cm-1": [81, 102, 109, 112, 149, 158, 166, 168, 178, 190, 199, 223, 235, 249, 252, 266, 281, 291, 304, 318, 327, 335, 339, 387, 402, 411, 441, 464, 473, 485, 493, 506, 575, 632, 687, 707, 890, 907, 936, 968, 998, 1019, 1024, 1043, 1070], "highest_polar_longitudinal_frequency_cm-1": 1135}, "measured": ["Measured: refractive index 1.63 (wollastonite, at 589 nm, single value).", "Measured: refractive index 1.632 (wollastonite, at 589 nm, single listed value).", "Measured: size of the birefringence 0.014 (wollastonite, at 589 nm, gamma minus alpha).", "Measured: size of the birefringence 0.014 (wollastonite, triclinic, at 589 nm, natural mineral).", "Measured: static permittivity 6 (wollastonite, at 10 kHz).", "Measured: static permittivity 6.6 (wollastonite, ceramic, at 1 MHz).", "Measured: static permittivity 6 (wollastonite)."], "ground_state": {"method": "r²SCAN", "program": "dft", "energy_above_hull_meV_per_atom": 0, "magnetic_order": "none"}, "notes_on_the_results": {"notes": ["Of the 4.30 that the ions add to the mean permittivity, 0.37 comes from the vibration at 237 cm⁻¹ (kinetic energy 53% O and 40% Ca). The lowest vibration that adds 0.1 or more is at 135 cm⁻¹ (63% Ca and 32% O), and adds 0.18. The polar vibrations' mean frequency, weighted by what each adds and taken over inverse squares, is 247 cm⁻¹.", "The lowest optical vibration's kinetic energy is 41% Ca, 38% O and 21% Si, and the highest one's 84% O and 15% Si.", "The structure's symmetry forbids piezoelectricity."]}, "run_times": {"this_property": ["r²SCAN DFPT Γ-point phonons, permittivity and Born charges with their ground state (30 atoms, 24 k-points): 48 min on 16 vCPUs (Intel Xeon)."]}}